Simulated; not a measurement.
{"subject": "The resistance of narrow polycrystalline lines, built up from calculated scattering by phonons, walls and grain boundaries", "material": "Al", "structure_type": "fcc", "space_group": "Fm-3m (225)", "assumed_line": "The line is assumed, and isn't taken from a real process. It fills a rectangular trench twice as deep as it's wide, at 295 K. Any liner covers both sides and the floor, and carries no current. The conductor is pure and fully ordered. Its grains are randomly oriented, each fills the whole section, and they meet on flat boundaries at right angles to the line. Unless stated, a grain is as long as the conductor is wide, and all four walls scatter every electron diffusely. What liner a conductor really needs isn't calculated.", "method": {"phonons": "Plane-wave PAW DFT, in r²SCAN, PBEsol and LAK (the meta-GGA of Lebeda, Aschebrock and Kümmel), of which the first is the main method. Each functional that has a value relaxed the perfect crystal at 0 K, without spin–orbit coupling, and the linearised Boltzmann equation was solved with its harmonic phonons and their couplings. That leaves out thermal expansion, anharmonicity, point defects, and scattering by other electrons or by spins. The program warns that its PAW datasets aren't fitted to LAK, but in five crystals ones made in the run, with relaxed cores, changed that bulk resistivity by under 0.3%.", "walls": "The section was then solved on the bulk's Fermi surface in the relaxation-time approximation, with each state's transport time from the nearest patch of that solution. Resistivities are averaged over 192 orientations, as for long grains in series. Surface states, confinement and changes of width along the line are left out, so a conductor under 5 nm wide gets no value.", "boundaries": "A boundary's specific resistance is from its Landauer transmission at 300 K in the same functional, less the perfect crystals' ballistic resistance, on a structure that r²SCAN relaxed at its own lattice from learned potentials' proposals. The mean is over clean, asymmetric, high-angle boundaries, drawn at random from those that fit a small cell. So it has no twin, low-angle boundary or impurity, unlike a real line's. The search may have missed a boundary's lowest form. All methods share a conductor's boundaries, so their agreement leaves out that sample's error.", "sum": "That mean, divided by the grains' length, is added to the single crystals' resistivity, by Matthiessen's rule. The resistance is that sum divided by the conductor's area inside any liner. Nothing is fitted to a measurement. In a test of that rule, free electrons with four metals' paths were traced through planes of the same transmission in a 12 nm trench. The lines came out about 3 to 13% over the sum if the planes passed all angles alike, most of all copper's, and 8 to 13% under it if they were smooth thin barriers, which reflect more at grazing angles.", "runs": "The table of runs leaves out the boundaries', the faces' and any other conductor's."}, "lab_checks": {"whole_lines": "No whole line was compared with a measurement. Its parts' methods were, on some conductors, and their errors carry over, not necessarily alike in each conductor.", "bulk": "This method passed its lab check on elemental metals. At room temperature the main method differed from the measured phonon-limited resistivities of 7 nonmagnetic cubic metals by 8% on average (6 too low), and gave no value for one hexagonal one. In the one magnet, whose scattering by spins it leaves out, it was 55% too low. It differed from less certain values for Ru by 13% on average (all too low).", "diffuse_walls": "This model passed its lab check on elemental metals' films. With diffuse faces the main method differed from 16 measured rises in resistivity of thin single-crystal films, of 6 elemental metals and nearly all from one laboratory, by 39% on average (12 too low), where our limit for passing is 50%, and gave about half of the one magnet's. It differed from 12 less certain values by a factor of 1.5 on average. An earlier study of this model missed a stricter limit on more films. Lines are unchecked. No compound has a firm check.", "elements'_general_boundaries": "This method missed its lab check. As a share of what measured polycrystals show for each boundary crossed, which is itself uncertain by up to twofold, the median resistance of three to five clean general boundaries was about 110% in Al, 30% in Cu and 30% in Ni. Against less certain measurements it was about 110% in Ag, 50% in Au and 90% in Mo. In Zn the search gave too few boundaries to compare. Earlier studies by this method missed too, as real boundaries in bulk metals resisted more than the calculated ones.", "elements'_coincidence_boundaries": "This method missed its lab check. As a share of what measured polycrystals show for each boundary crossed, which is itself uncertain by up to twofold, the median resistance of clean coincidence boundaries was about 90% in Al, 20% in Cu and 20% in Ni. Against less certain measurements it was about 50% in Au and 80% in Mo. Aluminium's coherent twin resisted 9 times as much as in its one measurement, in each of two programs. Earlier studies by this method missed too, as real boundaries in bulk metals resisted more than the calculated ones."}, "our_tests": "In r²SCAN, this crystal's films and square lines of 5 to 20 nm on the Cartesian axes differ by up to 2.4% between the relaxation-time approximation and a fuller solution.", "calculated_inputs": {"r²SCAN": {"bulk_resistivity_averaged_over_directions_uOhm_cm": 2.15, "bulk's_current_weighted_mean_free_path_nm": 27.0, "boundaries_calculated": 14, "their_mean_specific_resistance_fOhm_m2": 0.373, "its_standard_error_percent": 2.6, "their_least_and_most_fOhm_m2": [0.316, 0.428]}, "PBEsol": {"bulk_resistivity_averaged_over_directions_uOhm_cm": 2.34, "bulk's_current_weighted_mean_free_path_nm": 22.9, "boundaries_calculated": 14, "their_mean_specific_resistance_fOhm_m2": 0.329, "its_standard_error_percent": 2.4, "their_least_and_most_fOhm_m2": [0.289, 0.381]}, "LAK": {"bulk_resistivity_averaged_over_directions_uOhm_cm": 2.17, "bulk's_current_weighted_mean_free_path_nm": 27.4, "boundaries_calculated": 14, "their_mean_specific_resistance_fOhm_m2": 0.384, "its_standard_error_percent": 2.7, "their_least_and_most_fOhm_m2": [0.322, 0.438]}}, "trench_widths_nm": [6, 8, 10, 12, 15, 20, 30, 50], "resistivity_with_no_liner_in_r²SCAN_by_width_uOhm_cm": {"phonons": 2.15, "walls": [6.41, 4.83, 3.87, 3.23, 2.58, 1.92, 1.26, 0.73], "boundaries": [6.22, 4.67, 3.73, 3.11, 2.49, 1.87, 1.24, 0.747], "whole": [14.8, 11.6, 9.76, 8.49, 7.21, 5.93, 4.65, 3.62]}, "resistance_by_width_Ohm_per_um": {"with no liner": {"r²SCAN": [2050, 910, 488, 295, 160, 74.2, 25.8, 7.25], "PBEsol": [1930, 859, 463, 282, 154, 72.2, 25.6, 7.35], "LAK": [2100, 932, 499, 301, 164, 75.7, 26.3, 7.37]}, "with a 0.5 nm liner": {"r²SCAN": [2940, 1180, 597, 348, 182, 81.4, 27.4, 7.49], "PBEsol": [2750, 1110, 566, 331, 175, 79.1, 27.1, 7.59], "LAK": [3010, 1210, 611, 355, 186, 83.1, 27.9, 7.61]}, "with a 1 nm liner": {"r²SCAN": [null, 1590, 748, 416, 209, 89.8, 29.1, 7.74], "PBEsol": [null, 1490, 706, 396, 200, 87.1, 28.8, 7.84], "LAK": [null, 1630, 766, 426, 214, 91.7, 29.7, 7.87]}, "with a 2 nm liner": {"r²SCAN": [null, null, 1300, 635, 286, 111, 33.1, 8.3], "PBEsol": [null, null, 1210, 599, 272, 107, 32.6, 8.38], "LAK": [null, null, 1330, 650, 292, 114, 33.8, 8.44]}}, "in_a_12_nm_trench_with_a_1_nm_liner": {"resistance_by_the_grains'_length_Ohm_per_um": {"a third of the conductor's width": {"r²SCAN": 741, "PBEsol": 682, "LAK": 760}, "the conductor's width": {"r²SCAN": 416, "PBEsol": 396, "LAK": 426}, "three times the conductor's width": {"r²SCAN": 308, "PBEsol": 300, "LAK": 315}, "endless": {"r²SCAN": 254, "PBEsol": 252, "LAK": 259}}, "range_across_methods_at_the_usual_length_as_percent_of_their_mean": 7.4}, "in_a_12_nm_trench_with_calculated_walls": {"method": "DFT gave the Bloch states' reflections at one face under a thin layer, which a learned potential quenched and DFT relaxed, and from those the share of their drift that a thick film loses there (1 for a diffuse face). One minus that is taken as Fuchs' specularity on all four walls of every grain, whatever their orientations, and a loss over 1 is extrapolated. That is only a rough guide, above all where the conductor is narrower than its mean free path.", "lab_check": "This method missed its lab check. The main method differed from 14 measured rises in resistivity of thin single-crystal films, of 6 elemental metals, by a factor of 1.8 on average (all too low), with a guessed roughness or cover and the other face diffuse. In the one magnet it was over fourfold too low. It differed from 12 measured effects of covering or roughening a face by a factor of 2.0 on average, and on differences between one metal's covers did hardly better than predicting none. Nearly all of those measurements are from one laboratory. No compound has a firm check. Earlier calculations of scattering at faces missed too.", "walls": [{"face": "Al(111), under a thin quenched layer of SiO2", "trench_has": "no liner", "r²SCAN": {"drift_lost": 0.89, "in_each_sample": [0.88, 0.9], "whole_line's_resistance_against_that_with_diffuse_walls_percent": -5}, "PBEsol": {"drift_lost": 0.9, "in_each_sample": [0.89, 0.9], "whole_line's_resistance_against_that_with_diffuse_walls_percent": -5}, "LAK": {"drift_lost": 0.89, "in_each_sample": [0.88, 0.9], "whole_line's_resistance_against_that_with_diffuse_walls_percent": -5}}, {"face": "Al(111), under a thin quenched layer of TiN", "trench_has": "a 1 nm liner", "note": "That face's own record has a doubt.", "r²SCAN": {"drift_lost": 0.94, "in_each_sample": [0.95, 0.94], "whole_line's_resistance_against_that_with_diffuse_walls_percent": -3}, "PBEsol": {"drift_lost": 0.95, "in_each_sample": [0.95, 0.95], "whole_line's_resistance_against_that_with_diffuse_walls_percent": -2}, "LAK": {"drift_lost": 0.94, "in_each_sample": [0.94, 0.93], "whole_line's_resistance_against_that_with_diffuse_walls_percent": -3}}, {"face": "Al(111), under a thin quenched layer of TaN", "trench_has": "a 1 nm liner", "r²SCAN": {"drift_lost": 0.95, "in_each_sample": [0.99, 0.91], "whole_line's_resistance_against_that_with_diffuse_walls_percent": -3}, "PBEsol": {"drift_lost": 0.96, "in_each_sample": [1.0, 0.92], "whole_line's_resistance_against_that_with_diffuse_walls_percent": -2}, "LAK": {"drift_lost": 0.94, "in_each_sample": [0.98, 0.9], "whole_line's_resistance_against_that_with_diffuse_walls_percent": -3}}]}, "against_copper": {"about": "Copper's line is calculated likewise, in the same trench and functional, from 24 boundaries. Where a ratio stays near 1, a small error moves the widths a long way. Copper's calculated boundaries resist several times less than measured polycrystals imply, and some other metals' came nearer, so a comparison may well favour copper. An equal error in two conductors wouldn't cancel.", "with no liner, against copper with a 2 nm liner, in trenches of 9 to 50 nm": {"resistance_over_copper's_in_r²SCAN_by_width": [null, null, 0.452, 0.555, 0.671, 0.8, 0.944, 1.07], "trench_widths_at_which_it_resists_less_nm": {"r²SCAN": "9 to 36.3", "PBEsol": "9 to 34.9", "LAK": "9 to 45.2"}, "those_in_r²SCAN_if_boundaries_resisted_three_times_as_much": {"in both": "9 to 24.2", "in copper alone": "9 to 50"}}, "with a 0.5 nm liner, against copper with a 2 nm liner, in trenches of 9 to 50 nm": {"resistance_over_copper's_in_r²SCAN_by_width": [null, null, 0.553, 0.655, 0.763, 0.878, 1.0, 1.11], "trench_widths_at_which_it_resists_less_nm": {"r²SCAN": "9 to 29.8", "PBEsol": "9 to 29.6", "LAK": "9 to 36.3"}, "those_in_r²SCAN_if_boundaries_resisted_three_times_as_much": {"in both": "9 to 19.1", "in copper alone": "9 to 50"}}, "with a 1 nm liner, against copper with a 2 nm liner, in trenches of 9 to 50 nm": {"resistance_over_copper's_in_r²SCAN_by_width": [null, null, 0.693, 0.785, 0.876, 0.969, 1.06, 1.15], "trench_widths_at_which_it_resists_less_nm": {"r²SCAN": "9 to 22.4", "PBEsol": "9 to 23.5", "LAK": "9 to 26.8"}, "those_in_r²SCAN_if_boundaries_resisted_three_times_as_much": {"in both": "9 to 13.8", "in copper alone": "9 to 50"}}, "with no liner, against copper with a 1 nm liner, in trenches of 7 to 50 nm": {"resistance_over_copper's_in_r²SCAN_by_width": [null, 0.677, 0.772, 0.839, 0.911, 0.988, 1.07, 1.15], "trench_widths_at_which_it_resists_less_nm": {"r²SCAN": "7 to 21", "PBEsol": "7 to 22", "LAK": "7 to 25.4"}, "those_in_r²SCAN_if_boundaries_resisted_three_times_as_much": {"in both": "7 to 12.3", "in copper alone": "7 to 50"}}, "with a 1 nm liner, against copper with a 1 nm liner, in trenches of 7 to 50 nm": {"resistance_over_copper's_in_r²SCAN_by_width": [null, 1.18, 1.18, 1.19, 1.19, 1.2, 1.21, 1.23], "trench_widths_at_which_it_resists_less_nm": {"r²SCAN": "none", "PBEsol": "none", "LAK": "none"}, "those_in_r²SCAN_if_boundaries_resisted_three_times_as_much": {"in both": "none", "in copper alone": "7 to 50"}}}, "conventional_cell_by_method": {"r²SCAN": {"a_A": 3.9947}, "PBEsol": {"a_A": 4.0147}, "LAK": {"a_A": 3.9867}}, "primitive_cell_in_r²SCAN": {"vectors_A": [[0.0, 1.9973, 1.9973], [1.9973, 0.0, 1.9973], [1.9973, 1.9973, 0.0]], "fractional_sites": [["Al", 0.0, 0.0, 0.0]]}, "run_times": ["r²SCAN relaxation of the crystal, with a search for lower electronic states, in the DFT code (1 atoms): 12 s on 16 vCPUs (AMD EPYC).", "PBEsol relaxation of the crystal, with a search for lower electronic states, in the DFT code (1 atoms): 6 s on 32 vCPUs (AMD EPYC).", "LAK relaxation of the crystal, with a search for lower electronic states, in the DFT code (1 atoms): 16 s on 32 vCPUs (Intel Xeon).", "r²SCAN phonons and phonon-limited resistivity, in the DFT code (1 atoms): 86 s on 32 vCPUs (AMD EPYC).", "PBEsol phonons and phonon-limited resistivity, in the DFT code (1 atoms): 82 s on 32 vCPUs (AMD EPYC).", "LAK phonons and phonon-limited resistivity, in the DFT code (1 atoms): 149 s on 32 vCPUs (Intel Xeon)."]}